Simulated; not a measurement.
{"film": "amorphous In–Ga–Zn oxide (In:Ga:Zn = 5:1:3)", "defect": "one added H", "method": "Plane-wave PAW DFT in VASP 6.6.1, with the potentials In_d, Ga_d_GW, Zn, O and H, at 450 eV, in a periodic amorphous cell of about 72 metal atoms, made self-consistent at the one k-point (¼, ¼, ¼). Each run begins with a rough one in PBEsol, which in a charged cell gives a BRMIX warning, as it starts from neutral atoms. Every run is a single point at a structure that r²SCAN relaxed in our DFT code, in a cell that a learned potential had quenched. A defect's structure is a minimum from a search about one site. It needn't be the lowest there, nor its charge the stable one. The cell has one defect for about 100 O, and a uniform background cancels any charge. Its O are matched to the perfect film's by the least movement, which also names any vacant site, and a distance from the defect is from the nearest of that site and its H. r²SCAN and LAK are meta-GGAs, and HSE06 is a screened hybrid. A shift is a core electron's binding energy, as XPS sees it, less its element's mean in the perfect cell. An initial-state shift has no hole, and is that of the depth of r²SCAN's 1s level, for the metals too. A shift with the hole comes from the cost in total energy of taking an electron from one atom's O 1s, In 3d, Ga 2p or Zn 2p shell and out of the cell, while the valence electrons relax, without spin, and the atoms and the other core electrons are held. That cost less the 1s level's depth is set against its mean over eight O, or two atoms of that metal, drawn at random from the perfect cell, and the difference is added to the initial-state shift. A defect's cell is aligned with the perfect one on the levels of the half of the atoms that lie furthest from the defect. The atoms described are any hydroxyl's O, the nearest metal to any H on metal and, where electrons are trapped, the nearby metal or pair of metals whose spheres gain most s electrons in r²SCAN. Beside an H, those must also match the metals that hold the electrons in our DFT code. If that leaves no O or no metal, the most changed one is added, which is that within 4 Å whose 1s level the defect moves most, up or down. In, Ga and Zn count as bonded to O within 2.65, 2.35 and 2.5 Å, and to H within 2.45, 2.2 and 2.25, and H to O within 1.3.", "film's_making": "The film is modelled by 6 cubic, periodic and stoichiometric cells of 168 atoms, with no surface and no hydrogen of their own. A learned potential cooled each from a melt, at 10 K/ps from 1,900 to 700 K, at no pressure. 2 more of this film's cells were dropped for beginning to crystallise. r²SCAN relaxed the cells to zero pressure, though a cube keeps a shear stress of about 1 GPa, and aged them: it put a vacancy (neutral, and +2) or a proton at each O, or a hydride beside each metal atom, relaxed, undid that and relaxed again, and kept any form that was over 0.04 eV lower with no O–O or metal–metal bond. A wider search can still find lower ones. A sputtered or ALD film isn't made so, and its structure may differ.", "known_errors": "An initial-state shift can have the wrong sign beside a defect: in our first 450 or so defects, r²SCAN's hole added 0.4 to 1.0 eV at a hydroxyl, and took 0.3 to 1.0 eV from a metal with trapped electrons, 0.2 ± 0.1 from a hydride's metal and 0.1 ± 0.2 from an O beside a vacancy. Beside a charged defect that was alone, with no free carriers, the shifts would be roughly 0.2 eV higher for each positive charge and lower for each negative one, which can be 100% of them, and that isn't added. The few drawn atoms leave the zero of the shifts with a hole unsure by about 0.04 eV, or 8% of a shift of 0.5 eV. In five defects' cells, a cutoff of 600 eV or four k-points moved r²SCAN's shifts by at most 0.01 eV, or 2% of their mean size. Between gases, such shifts were within about 5% of those of PySCF with all electrons, though each metal had only two or three gases. No larger cell was tried, and no second code has repeated a film.", "lab_check": "Against hydroxyls' measured O 1s shifts in eight crystalline hydroxides and oxyhydroxides, r²SCAN's were 14% (0.16 eV) off on average, mostly too small, which passes our bar of 25%. LAK's and HSE06's were 12% off. In amorphous InGaZnO₄, ZnGa₂O₄ and ZnAl₂O₄, seven separations of O 1s from a metal's line, less the same in that metal's own oxide, were 92% (0.23 eV) off in r²SCAN, which misses that bar, though the sources themselves scatter by 0.1 to 0.3 eV. The shifts of metal–metal bonds in GaSe and InSe had the right sign and were 33% too small, but are too few for a test. No shift at a vacancy or a hydride was checked.", "series": "XPS shifts: added H atoms in amorphous In–Ga–Zn oxide (In:Ga:Zn = 5:1:3)", "cell": {"name": "cell 1, site 163", "atoms_with_no_defect": "In40 Ga8 Zn24 O96", "side_Å": 12.89, "film's_density_g/cm³": 6.31}, "charge": "+1", "hydrogen_is": "a hydroxyl", "atoms_within_4_Å_of_the_defect_or_described_below,_by_their_numbers_in_this_cell,_xyz_in_Å": "H 168: 0.00 0.00 0.00; O 152: -0.53 0.25 -0.80; O 127: 0.83 -0.12 1.49; Zn 69: 0.14 2.17 -0.81; Zn 71: -2.52 0.37 -0.18; In 3: 1.08 -0.28 -2.32; O 163: 2.19 -1.15 -0.77; In 19: -0.76 -1.51 1.97; O 99: -1.09 -2.61 0.12; Ga 44: 0.70 1.48 2.33; O 136: 1.85 1.64 -1.53; O 126: 0.37 2.78 0.97; O 132: -2.47 -0.26 1.65; Zn 57: 3.05 0.57 -0.25; In 36: -1.85 -2.28 -1.82; O 128: 0.03 -2.17 -2.83; O 141: -2.79 2.24 0.32; In 18: 2.53 -1.37 2.20; O 119: 0.96 -2.81 2.08; O 107: -3.30 -0.80 -1.49; Zn 66: 0.56 -3.75 0.35; O 88: -0.33 0.63 -3.77; Zn 56: -1.51 3.17 1.64; O 103: -0.81 2.10 3.22", "atoms": [{"line": "O 1s of atom 152", "is": "a hydroxyl's O", "neighbours_(and_how_many_O_each_metal_has)": "Zn at 2.03 Å (4 O), Zn at 2.08 Å (4 O), In at 2.28 Å (6 O); H at 0.996 Å", "from_the_defect_Å": 1.0, "in_the_perfect_film": "Zn at 1.98 Å (4 O), Zn at 1.99 Å (4 O), In at 2.24 Å (6 O), In at 2.38 Å (6 O)", "moved_from_there_Å": 0.55, "initial-state_shift_in_r²SCAN_eV": 0.7, "of_which_the_change_from_the_perfect_film_eV": 1.11, "shift_with_the_hole_eV": {"r²SCAN": 1.39, "LAK": 1.52, "HSE06": 1.39}}, {"line": "Zn 2p of atom 69", "is": "the most changed metal within 4 Å", "neighbours": "O at 1.90, 1.93, 1.94 and 2.03 Å; nearest metal Zn at 2.90 Å", "from_the_defect_Å": 2.32, "in_the_perfect_film": "O at 1.91, 1.98, 1.98 and 1.99 Å; nearest metal In at 2.86 Å", "moved_from_there_Å": 0.44, "initial-state_shift_in_r²SCAN_eV": -0.16, "of_which_the_change_from_the_perfect_film_eV": 0.17, "shift_with_the_hole_eV": {"r²SCAN": -0.19, "LAK": -0.19, "HSE06": -0.2}}], "other_atoms_within_4_Å": {"columns": "the atom (and its neighbours), its distance from the defect in Å, its initial-state shift in r²SCAN, and the change in that from the perfect film, in eV", "rows": ["O 127 (In2Ga) 1.71 0.04 0.20", "Zn 71 (4 O) 2.55 -0.01 -0.04", "In 3 (6 O) 2.57 -0.08 0.17", "O 163 (In2Zn) 2.59 -0.51 0.10", "In 19 (6 O) 2.60 -0.29 -0.12", "O 99 (In3Zn) 2.83 0.08 -0.02", "Ga 44 (4 O) 2.84 -0.32 0.10", "O 136 (In2Zn2) 2.91 -0.14 0.03", "O 126 (InGaZn2) 2.97 -0.22 0.09", "O 132 (In3Zn) 2.99 -0.04 -0.12", "Zn 57 (5 O) 3.11 -0.15 0.04", "In 36 (5 O, was 6 O) 3.45 0.28 -0.04", "O 128 (In4) 3.57 0.53 0.01", "O 141 (In2Zn2) 3.59 0.20 0.05", "In 18 (6 O) 3.62 -0.04 0.04", "O 119 (In3Zn) 3.62 -0.09 -0.03", "O 107 (InZn2, was In2Zn2) 3.71 0.04 -0.18", "Zn 66 (4 O) 3.81 0.11 -0.08", "O 88 (In3Zn) 3.83 0.21 0.17", "Zn 56 (5 O) 3.88 -0.05 0.06", "O 103 (InGaZn2) 3.93 -0.17 0.06"]}, "initial-state_shifts_in_r²SCAN_of_the_cell's_95_O_other_than_a_hydroxyl's": {"mean_change_from_the_perfect_film_of_the_12_within_4_Å_eV": 0.03, "greatest_eV": {"here": 1.24, "at_the_same_sites_in_the_perfect_film": 1.18}, "number_over_+0.8_eV": {"here": 3, "at_the_same_sites_in_the_perfect_film": 2}}, "rough_addition_to_the_shifts_beside_the_defect_if_it_were_alone,_with_no_background_or_free_carriers,_as_a_point_charge_in_the_film's_calculated_static_permittivity_eV": 0.18, "mean_seconds_for_one_hole_on_16_vCPUs,_with_the_last_two_starting_from_r²SCAN's_orbitals": {"the start in PBEsol": 282, "r²SCAN": 436, "LAK": 510, "HSE06": 2511}, "run_times": ["r²SCAN ground state, with core levels and field gradients, in VASP, 2 runs (168 to 169 atoms): 704 to 720 s each on 16 vCPUs (AMD EPYC, Intel Xeon).", "single points with a core hole in r²SCAN, then LAK, then HSE06, in VASP, 2 runs (169 atoms): 3,328 to 4,154 s each on 16 vCPUs (AMD EPYC, Intel Xeon).", "LAK ground state, with core levels and field gradients, in VASP (169 atoms): 638 s on 16 vCPUs (Intel Xeon).", "HSE06 ground state, with core levels and field gradients, in VASP (169 atoms): 3,014 s on 16 vCPUs (AMD EPYC)."]}